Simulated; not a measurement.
{"formula": "Fe7Ir", "space_group": "P4/mmm", "property": "orbital make-up of the electronic states", "method": {"name": "r²SCAN, with Löwdin's projections of the states", "program": "our DFT code", "known_error": "In our tests on 61 crystals, our DFT code and VASP agreed within 0.05 eV on a centre and 1 point on a share nine times in ten, but another choice of orbitals often changes a share by 10 to 60% of itself, and typically moves a centre by 0.1 eV, or by 0.3 for an early metal's d and 0.7 for a metal's p."}, "notes": ["Our DFT code projects the states on free atoms' orbitals, made orthogonal by Löwdin's method, and our own script averages over energy, so counts and shares are approximate.", "A shell's centre is the mean energy of the middle 80% of its filled states, over all its element's atoms, and its marks are the means around their 10% and 90% points. Its count includes its share of the bonds, so a formally empty shell has one too.", "Energies are from the Fermi level, and states are counted down to −12 eV. A shell may have gaps between its marks, so its centre is a mean and needn't be a level. Weight in a distant band can pull a mark far out, and the centre too.", "Densities of states are of both spins, and are converged to about 5%, except beside narrow peaks and in dips. Those at the Fermi level are averaged over about 0.1 eV, so beside a steep edge they take in its tail.", "The rest of the states lies in shells that aren't named, such as most elements' outer s, or in no orbital, as between the atoms. Most metals' empty p shells aren't projected on, so their neighbours' counts and shares take in part of that weight.", "These states are calculated without spin–orbit coupling, which would split Ir 5d.", "The remaining notes are on the crystal's structure and ground state.", "The magnetic orders were compared without spin–orbit coupling, which is strong on Ir, and can change which is lowest.", "r²SCAN can give a metal moments that are too large, or that the real one lacks, and can choose the wrong order."], "structure": {"cell": {"a": 4.107, "c": 5.793}, "sites": [["Fe", "1a", 0, 0, 0], ["Fe", "1b", 0, 0, 0.5], ["Fe", "1c", 0.5, 0.5, 0], ["Fe", "4i", 0, 0.5, 0.2444], ["Ir", "1d", 0.5, 0.5, 0.5]], "relaxed_in": "r²SCAN", "starting_structure": "a calculated one from the Open Quantum Materials Database"}, "values": {"filled_shells": {"Fe 3d": {"electrons_per_atom": 6.7, "centre_eV": -2.43, "lower_mark_eV": -4.6, "upper_mark_eV": -0.7}, "Ir 5d": {"electrons_per_atom": 8.1, "centre_eV": -3.31, "lower_mark_eV": -5.3, "upper_mark_eV": -0.8}}, "states_at_the_fermi_level_per_eV_per_atom": 0.63, "mean_states_per_eV_per_atom_in_ranges_from_the_fermi_level": {"−1.5 to 0 eV": 1.41, "−0.3 to 0 eV": 0.84, "0 to 0.3 eV": 0.39, "0 to 1.5 eV": 0.5}, "shares_at_the_fermi_level_percent": {"Fe 3d": 81, "Ir 5d": 8, "the rest": 11}, "states_at_the_fermi_level_per_eV_per_atom_of_its_element": {"Fe 3d": 0.59, "Ir 5d": 0.4}}, "ground_state": {"method": "r²SCAN", "program": "our DFT code", "energy_above_hull_meV_per_atom": 0, "magnetic_order": "ferromagnetic"}, "notes_on_the_results": {"notes": ["Within 1.5 eV of the Fermi level the density of states, per eV and atom and averaged over about 0.1 eV, is highest (1.92) at −0.75 eV. It stays above half of that from −2.43 to −0.33 eV. Within 1.5 eV of the Fermi level it is lowest (0.29) at +0.30 eV."]}, "run_times": {"this_property": ["Our DFT code, r²SCAN single point with density of states (8 atoms, 486 k-points, 3,072-point k-mesh for the density of states, spin-polarised): 27 s on 16 vCPUs (AMD EPYC)."]}}